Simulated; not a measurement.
{"formula": "SrLa2O4", "space_group": "Cmcm", "property": "elastic stiffness", "method": {"name": "r²SCAN, from the stresses under strains of about 1% with the atoms relaxed, at 0 K", "program": "dft", "known_error": "In our tests of r²SCAN on semiconductors and insulators without moments, the bulk modulus was typically 6% from the measured one (167 crystals), and the shear modulus 4%, mostly too high (57)."}, "notes": ["The constants are the independent ones, in Voigt's notation, with x along a and y in the plane of a and b.", "The first three moduli are a polycrystal's, as Hill's means of Reuss's and Voigt's bounds, and they give the sound speeds and the Debye temperature. The hydrostatic bulk modulus is a single crystal's, in the limit of zero pressure. The minimum conductivity is Cahill's estimate of what vibrations alone would carry in the same solid fully disordered, at high temperature, and isn't the crystal's.", "An elastically stable crystal can still have unstable vibrations.", "The remaining notes are on the crystal's structure and ground state.", "The gap in r²SCAN is typically 20 to 30% too narrow, by our tests."], "caution": "Some of these results are doubtful; see the notes after them.", "structure": {"cell": {"a": 3.558, "b": 11.897, "c": 11.508}, "sites": [["Sr", "4c", 0, 0.113, 0.25], ["La", "8f", 0, 0.3682, 0.075], ["O", "4a", 0, 0, 0], ["O", "4c", 0, 0.4705, 0.25], ["O", "8f", 0, 0.2667, 0.6112]], "relaxed_in": "r²SCAN", "starting_structure": "a calculated one from the Materials Project"}, "values": {"bulk_modulus_GPa": 100, "shear_modulus_GPa": 26.0, "young_modulus_GPa": 71.7, "poisson_ratio": 0.38, "elastically_stable": true, "elastic_constants_GPa": {"C11": 196, "C12": 60.8, "C13": 48.4, "C22": 189, "C23": 81.6, "C33": 145, "C44": 52.3, "C55": 3.4, "C66": 27.0}, "density_g_per_cm3": 5.86, "hydrostatic_bulk_modulus_GPa": 99.2, "bulk_modulus_bounds_GPa": [99.2, 101], "shear_modulus_bounds_GPa": [12.8, 39.1], "universal_anisotropy_index": 10, "bulk_over_shear_modulus": 3.86, "young_moduli_along_x_y_z_GPa": [172, 137, 107], "linear_compressibilities_along_x_y_z_per_TPa": [3.28, 2.29, 4.51], "longitudinal_sound_speed_km_per_s": 4.8, "transverse_sound_speed_km_per_s": 2.11, "mean_sound_speed_km_per_s": 2.38, "debye_temperature_K": 273, "minimum_lattice_thermal_conductivity_W_per_m_K": 0.75}, "ground_state": {"method": "r²SCAN", "program": "dft", "energy_above_hull_meV_per_atom": 78, "magnetic_order": "none"}, "notes_on_the_results": {"notes": ["The crystal is so anisotropic that its polycrystal's shear modulus, and what follows from that, is only a rough guide.", "The remaining notes are on the crystal's structure and ground state.", "Another structure of this formula, one from the Materials Project in space group Pnma, lies 35 meV per atom below the crystal."]}, "run_times": {"this_property": ["r²SCAN relaxation in a fixed cell for the elastic constants, 7 runs (14 atoms, 80 k-points): from 9 s (1 step) to 21 s (5 steps) on 16 vCPUs (AMD EPYC), summing to 1.7 min."]}}